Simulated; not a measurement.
{"material": "amorphous SiO₂/largely crystalline HfO₂ with an oxide layer of 75% W and 25% Mo", "family": "dipole layers between amorphous silica and largely crystalline hafnia", "design": {"dopant": "W", "codopant": "Mo", "share": 25}, "added_cations_1e14_per_cm2": {"Mo": 1.81, "W": 5.44}, "method": "Learned potentials made this structure. NEP89 quenched the two films, and PET-MAD relaxed them, and then, with every mass set to 25 u, melted the middle of the stack at 5000 K, held it at 3200 K for 4.5 ps, cooled it to 1400 K in 9 ps and then to 100 K, and relaxed it. r²SCAN at 500 eV (PAW, Γ point, dipole correction) then relaxed it for up to 12 steps, towards 0.12 eV/Å. Atoms tagged 0 stayed where the potentials put them, and those tagged 2 moved as one body. The undoped stacks' and crystalline oxides' values were calculated beforehand in the DFT code, with the same PAW files. A threshold shift is the vacuum step of a blank, which is the same stack with a layer of HfO₂, less this stack's.", "check_against_measurements": "This method missed its check: for six elements, differences between mean shifts were 0.32 V off, where 0.25 was allowed and predicting no change gives 0.44. That supports a large change's direction, and not its size. The other quantities are unchecked. No measured shift was compared for Mo. No measured shift was compared for W.", "limits": "There is no silicon channel, gate metal or fixed charge, and the layer was put at the interface by hand. The potentials have no explicit long-range electrostatics. PET-MAD's energies favour large dipoles more than r²SCAN's do, so it probably exaggerates differences between layers. The slab's free faces can set its gap. The melt's height is fixed by an assumed volume for each oxide, which the added thickness mostly repeats.", "note": "This is one small glass. Its step scatters from glass to glass by 0.6 to 1.2 V, depending on the layer, so only the mean of many is a prediction. A state's shares are as the DFT code divides it among the atoms, and another division would give other shares.", "zero_of_the_shifts": "The blank only adds HfO₂ to HfO₂, which should shift nothing, yet its vacuum step lies 0.26 ± 0.05 V from that of the stack with no layer, for an unknown cause. So the zero of these shifts is unsure by about that much, and those from the blank were mostly more negative than the measured ones. This layer's mean shift is negative from the blank and positive from the stack with no layer, so the calculation doesn't show which way it moves a threshold.", "threshold_shift_of_all_cells_V": {"mean": -0.197, "standard_error": 0.074, "cells": 125, "mean_from_the_stack_with_no_layer": 0.069}, "r2SCAN": {"vacuum_step_hafnia_less_silica_eV": -1.985, "slab_gap_eV": 2.908, "highest_filled_state_shares": {"Si": 0.0, "O": 0.96, "Hf": 0.02, "Mo": 0.01, "W": 0.01}, "lowest_empty_state_shares": {"Si": 0.01, "O": 0.37, "Hf": 0.01, "Mo": 0.51, "W": 0.09}, "threshold_shift_V": 0.206, "largest_force_left_eV_per_angstrom": 0.084, "dopants": {"Mo": {"effective_coordination_number": 4.18, "oxygen_bond_angstrom": 1.81, "share_of_its_oxygens_on_Si": 0.22, "share_of_its_oxygens_on_Hf": 0.33}, "W": {"effective_coordination_number": 4.29, "oxygen_bond_angstrom": 1.814, "share_of_its_oxygens_on_Si": 0.22, "share_of_its_oxygens_on_Hf": 0.52}}, "Si_O_Si_bridges": 44, "oxygens_on_one_Si": 8, "O_O_bonds": 0}, "structure_from_the_learned_potentials": {"cell_angstrom": [10.5, 10.5, 31.0], "elements": "Si O O Si O O O O O O O O O O Si O O O O Si O Si O Si O O O Si O O Si O Si Si O O O O O Si O O Si Si Si Si Si O O O O O O Si Si O O O Si Si Si Si O O O O O O Si Si O O O O O Hf O O Hf Hf O O O Hf Hf O Hf O Hf O O Hf O O O O O O O O O O Hf Hf O Hf O Hf Hf Hf O O Hf O O O O O O O O Hf O O O O O O Hf O O Hf O Hf Hf O Hf O Hf Hf Hf O O O Mo Mo O O O W O O O O O W O O O O O O O O W W O O O O O W O W O O", "tags": "01100000110010110111111101010010011001101110101111100110110000110000011012222112121222122211122222122121112111112111221112112121122211112221212211111111111111111111111111111111", "positions_angstrom": [[5.218, 5.362, 8.141], [2.817, 6.544, 9.98], [8.43, 3.689, 9.84], [4.324, 3.213, 6.252], [1.137, 1.319, 6.068], [6.629, 0.207, 6.271], [0.399, 10.289, 8.222], [4.559, 6.758, 7.582], [3.069, 3.926, 10.087], [3.007, 1.708, 12.614], [2.836, 3.386, 5.61], [2.194, 7.564, 6.798], [1.031, 8.459, 10.032], [7.838, 1.337, 8.388], [1.693, 3.324, 9.509], [8.672, 8.503, 16.052], [4.456, 1.588, 6.381], [9.048, 9.183, 9.909], [5.23, 7.485, 12.694], [8.217, 1.928, 15.153], [5.177, 5.416, 9.759], [5.536, 0.002, 9.972], [4.601, 1.09, 10.724], [6.118, 3.417, 13.939], [0.028, 6.51, 5.65], [10.291, 9.163, 14.141], [10.154, 7.907, 7.803], [2.602, 8.143, 10.082], [5.563, 3.87, 5.376], [4.366, 4.037, 7.675], [1.478, 1.896, 12.174], [4.326, 9.26, 6.43], [7.028, 4.199, 6.078], [9.711, 4.194, 8.905], [5.362, 8.844, 20.011], [3.38, 8.829, 8.794], [7.637, 2.713, 6.286], [5.361, 8.991, 10.564], [5.464, 2.326, 12.956], [1.472, 2.885, 6.347], [3.811, 5.368, 12.123], [7.004, 0.31, 10.525], [4.635, 8.816, 12.007], [0.607, 7.782, 6.48], [3.722, 5.319, 10.514], [0.201, 0.11, 6.601], [8.446, 10.256, 10.983], [5.925, 4.962, 13.516], [0.614, 0.681, 12.758], [7.677, 3.051, 14.116], [4.777, 10.182, 12.889], [1.792, 2.91, 7.938], [9.182, 0.542, 6.29], [4.744, 6.05, 13.265], [8.783, 2.092, 9.442], [9.522, 5.233, 7.699], [9.239, 1.178, 10.697], [1.336, 2.143, 10.58], [10.381, 8.952, 9.035], [7.81, 1.194, 6.786], [5.103, 0.162, 6.822], [3.623, 8.076, 7.369], [0.58, 4.533, 9.692], [9.952, 2.624, 8.422], [5.194, 0.178, 8.43], [0.514, 9.245, 5.766], [6.644, 5.122, 7.373], [0.252, 3.848, 5.874], [9.777, 5.136, 6.112], [4.485, 1.202, 12.336], [1.091, 3.269, 13.078], [8.309, 4.967, 5.39], [0.777, 4.457, 21.897], [5.458, 8.573, 23.799], [5.459, 5.854, 23.615], [1.961, 7.109, 25.196], [1.96, 5.855, 23.615], [2.256, 3.328, 19.79], [8.729, 8.344, 21.055], [5.456, 1.853, 25.188], [3.148, 9.722, 18.755], [3.706, 0.56, 25.553], [4.028, 9.244, 22.018], [7.207, 9.691, 24.085], [0.208, 4.446, 24.102], [1.955, 3.328, 23.806], [6.711, 6.869, 18.867], [7.205, 3.001, 25.622], [8.955, 1.854, 25.19], [8.958, 3.332, 23.809], [6.265, 7.956, 17.266], [1.255, 2.698, 18.168], [5.572, 3.236, 15.468], [7.207, 8.255, 25.618], [1.951, 0.605, 23.601], [8.962, 5.86, 23.621], [8.955, 0.606, 23.602], [1.96, 8.576, 23.798], [10.162, 7.055, 21.374], [0.206, 3.0, 25.624], [5.456, 0.603, 23.6], [1.275, 6.92, 16.888], [3.708, 4.443, 24.095], [1.708, 2.669, 21.662], [2.102, 8.382, 20.63], [5.143, 7.456, 21.591], [3.71, 8.257, 25.617], [1.471, 6.45, 21.539], [2.224, 7.734, 18.601], [9.298, 9.382, 17.789], [7.408, 4.971, 18.464], [9.849, 3.638, 18.533], [5.459, 7.107, 25.197], [7.479, 9.77, 21.961], [3.648, 6.1, 21.747], [7.338, 2.318, 22.163], [7.205, 0.559, 25.557], [3.711, 5.812, 25.57], [10.344, 9.649, 21.969], [7.047, 7.064, 21.083], [3.651, 3.449, 21.99], [3.709, 9.692, 24.081], [9.182, 10.122, 19.886], [2.532, 0.707, 20.94], [7.209, 5.812, 25.575], [0.038, 1.666, 21.316], [8.959, 8.578, 23.807], [0.556, 8.811, 18.665], [3.84, 4.786, 20.135], [5.458, 3.328, 23.803], [0.216, 5.813, 25.578], [1.955, 1.853, 25.189], [3.624, 7.678, 17.028], [5.481, 2.443, 21.666], [8.66, 0.951, 21.507], [5.021, 10.343, 16.336], [0.21, 9.694, 24.083], [0.203, 0.559, 25.558], [8.961, 7.11, 25.203], [0.842, 10.158, 20.277], [7.208, 4.446, 24.1], [8.219, 2.603, 16.67], [3.706, 3.001, 25.618], [0.213, 8.256, 25.617], [2.584, 7.217, 15.65], [8.517, 8.551, 14.093], [7.996, 2.135, 19.686], [1.977, 1.053, 15.066], [5.903, 2.612, 17.991], [1.542, 3.934, 14.746], [10.378, 10.451, 16.414], [5.062, 1.012, 20.315], [1.419, 5.683, 14.625], [8.448, 7.847, 19.032], [6.696, 8.701, 14.58], [3.994, 10.057, 20.303], [3.079, 8.634, 11.554], [7.503, 0.509, 15.149], [3.941, 6.322, 14.639], [9.769, 1.808, 14.68], [8.342, 9.6, 12.449], [8.673, 6.966, 13.605], [5.607, 3.908, 20.42], [0.688, 1.027, 18.738], [8.117, 3.285, 18.365], [4.553, 3.137, 17.016], [3.134, 2.111, 17.397], [4.102, 4.622, 17.884], [7.507, 10.334, 17.661], [2.059, 5.982, 19.628], [0.729, 3.47, 16.272], [0.433, 0.364, 14.718], [3.201, 3.711, 15.193], [6.532, 9.558, 16.298], [2.239, 8.669, 14.86], [4.882, 6.496, 19.665]]}, "structure_after_r2SCAN": {"cell_angstrom": [10.5, 10.5, 31.0], "elements": "Si O O Si O O O O O O O O O O Si O O O O Si O Si O Si O O O Si O O Si O Si Si O O O O O Si O O Si Si Si Si Si O O O O O O Si Si O O O Si Si Si Si O O O O O O Si Si O O O O O Hf O O Hf Hf O O O Hf Hf O Hf O Hf O O Hf O O O O O O O O O O Hf Hf O Hf O Hf Hf Hf O O Hf O O O O O O O O Hf O O O O O O Hf O O Hf O Hf Hf O Hf O Hf Hf Hf O O O Mo Mo O O O W O O O O O W O O O O O O O O W W O O O O O W O W O O", "tags": "01100000110010110111111101010010011001101110101111100110110000110000011012222112121222122211122222122121112111112111221112112121122211112221212211111111111111111111111111111111", "positions_angstrom": [[5.218, 5.362, 8.141], [2.821, 6.563, 9.996], [8.437, 3.696, 9.836], [4.324, 3.213, 6.252], [1.137, 1.319, 6.068], [6.629, 0.207, 6.271], [0.399, 10.289, 8.222], [4.559, 6.758, 7.582], [3.074, 3.955, 10.102], [3.047, 1.783, 12.581], [2.836, 3.386, 5.61], [2.194, 7.564, 6.798], [1.025, 8.462, 10.038], [7.838, 1.337, 8.388], [1.715, 3.351, 9.49], [8.8, 8.591, 16.002], [4.456, 1.588, 6.381], [9.04, 9.192, 9.892], [5.249, 7.559, 12.69], [8.41, 2.081, 15.011], [5.189, 5.423, 9.76], [5.563, 0.036, 9.966], [4.647, 1.156, 10.696], [6.252, 3.515, 13.788], [0.028, 6.51, 5.65], [10.465, 9.18, 14.15], [10.154, 7.907, 7.803], [2.6, 8.16, 10.084], [5.563, 3.87, 5.376], [4.366, 4.037, 7.675], [1.529, 1.967, 12.103], [4.326, 9.26, 6.43], [7.028, 4.199, 6.078], [9.714, 4.2, 8.905], [5.474, 9.097, 19.862], [3.38, 8.829, 8.794], [7.637, 2.713, 6.286], [5.359, 9.033, 10.557], [5.518, 2.381, 12.92], [1.472, 2.885, 6.347], [3.846, 5.416, 12.129], [7.024, 0.312, 10.567], [4.629, 8.877, 11.998], [0.607, 7.782, 6.48], [3.736, 5.346, 10.518], [0.201, 0.11, 6.601], [8.488, 10.285, 10.966], [6.112, 5.036, 13.265], [0.656, 0.765, 12.696], [7.803, 3.115, 13.925], [4.789, 10.249, 12.864], [1.792, 2.91, 7.938], [9.182, 0.542, 6.29], [4.873, 6.077, 13.199], [8.788, 2.109, 9.421], [9.522, 5.233, 7.699], [9.269, 1.2, 10.668], [1.378, 2.13, 10.511], [10.381, 8.952, 9.035], [7.81, 1.194, 6.786], [5.103, 0.162, 6.822], [3.623, 8.076, 7.369], [0.587, 4.537, 9.684], [9.946, 2.64, 8.392], [5.194, 0.178, 8.43], [0.514, 9.245, 5.766], [6.644, 5.122, 7.373], [0.252, 3.848, 5.874], [9.777, 5.136, 6.112], [4.523, 1.268, 12.306], [1.139, 3.377, 12.922], [8.309, 4.967, 5.39], [0.92, 4.816, 21.739], [5.596, 9.039, 23.631], [5.597, 6.32, 23.447], [2.099, 7.574, 25.028], [2.098, 6.321, 23.447], [2.362, 3.602, 19.656], [8.83, 8.663, 20.968], [5.594, 2.319, 25.02], [3.298, 10.017, 18.568], [3.844, 1.026, 25.385], [4.158, 9.549, 21.875], [7.345, 10.156, 23.917], [0.346, 4.912, 23.934], [2.093, 3.794, 23.638], [6.82, 7.12, 18.755], [7.343, 3.466, 25.454], [9.093, 2.319, 25.023], [9.096, 3.797, 23.642], [6.383, 8.194, 17.163], [1.374, 2.94, 18.038], [5.719, 3.509, 15.332], [7.345, 8.72, 25.451], [2.089, 1.07, 23.434], [9.1, 6.325, 23.453], [9.093, 1.072, 23.434], [2.098, 9.041, 23.63], [10.347, 7.456, 21.212], [0.344, 3.465, 25.456], [5.594, 1.068, 23.433], [1.491, 7.124, 16.714], [3.846, 4.909, 23.927], [1.838, 2.973, 21.542], [2.317, 8.678, 20.441], [5.233, 7.722, 21.463], [3.848, 8.722, 25.449], [1.623, 6.752, 21.334], [2.4, 8.008, 18.394], [9.403, 9.573, 17.71], [7.511, 5.224, 18.294], [9.963, 3.909, 18.358], [5.597, 7.572, 25.03], [7.62, 10.164, 21.81], [3.784, 6.27, 21.646], [7.499, 2.668, 21.993], [7.343, 1.024, 25.39], [3.849, 6.277, 25.402], [10.489, 10.051, 21.828], [7.148, 7.386, 21.031], [3.791, 3.646, 21.828], [3.847, 10.157, 23.913], [9.328, 10.372, 19.743], [2.654, 0.976, 20.779], [7.347, 6.278, 25.407], [0.173, 2.025, 21.099], [9.097, 9.043, 23.639], [0.704, 9.04, 18.507], [3.981, 5.004, 19.984], [5.596, 3.793, 23.635], [0.354, 6.278, 25.41], [2.093, 2.319, 25.021], [3.827, 7.916, 16.883], [5.63, 2.706, 21.541], [8.81, 1.311, 21.307], [5.175, 10.64, 16.208], [0.348, 10.159, 23.915], [0.341, 1.024, 25.39], [9.099, 7.576, 25.035], [0.987, 10.417, 20.101], [7.346, 4.911, 23.932], [8.334, 2.828, 16.495], [3.844, 3.466, 25.451], [0.351, 8.722, 25.449], [2.864, 7.287, 15.506], [8.625, 8.613, 14.086], [8.123, 2.394, 19.498], [2.122, 0.809, 15.01], [6.03, 2.818, 17.849], [1.651, 4.071, 14.566], [10.345, 10.668, 16.316], [5.2, 1.278, 20.183], [1.636, 5.823, 14.464], [8.544, 8.083, 18.978], [6.807, 8.858, 14.509], [4.118, 10.329, 20.138], [3.08, 8.681, 11.542], [7.707, 0.648, 15.038], [4.217, 6.222, 14.677], [9.968, 1.999, 14.591], [8.499, 9.657, 12.452], [8.744, 7.024, 13.602], [5.748, 4.163, 20.269], [0.819, 1.26, 18.564], [8.238, 3.544, 18.176], [4.689, 3.344, 16.866], [3.247, 2.362, 17.282], [4.264, 4.85, 17.714], [7.613, 10.558, 17.56], [2.247, 6.271, 19.453], [0.887, 3.654, 16.131], [0.51, 0.407, 14.616], [3.287, 3.676, 14.956], [6.656, 9.797, 16.194], [2.606, 8.587, 14.483], [5.014, 6.744, 19.575]]}, "run_times": ["melt and quench of 2 cells with the learned potential PET-MAD, 64 runs (176 atoms): 2,081 to 5,469 s each on 4 vCPUs (AMD EPYC, Intel Xeon).", "r²SCAN relaxation, 127 runs (176 atoms): 154 to 815 s each on 16 vCPUs (AMD EPYC, Intel Xeon).", "HSE06 single point, 4 runs (176 atoms): 682 to 804 s each on 16 vCPUs (AMD EPYC, Intel Xeon)."]}